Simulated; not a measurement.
{"material": "amorphous Ge₀.₈Al₀.₂O₁.₉ on 4H-SiC", "family": "amorphous insulators on GaN and silicon carbide", "design": {"channel": "4H-SiC", "host": "Ge", "guest": "Al", "share": 0.2, "nitrogen": 0}, "what": "one cell of amorphous Ge₀.₈Al₀.₂O₁.₉", "formula": "Al8Ge32O76", "method": "Quenched from the melt with the learned potential PET-MAD, which also gave the vibrations, and relaxed with its cell in r²SCAN (our DFT code). The gap with vibrations is from one snapshot, so its difference from the gap at rest is noisy. A gap is at Γ. It passes over one filled level for every 20 anions, and up to as many empty ones that are spread over fewer than ten atoms. The optical permittivity is from r²SCAN in VASP.", "check_against_measurements": {"summary": "Barriers for holes were compared with 18 photoemission values from three groups, mostly of simple oxides on GaN. A change of insulator within one group's values was 0.63 eV off, against 1.03 eV for predicting no change, but among the metal oxides alone it was hardly better than predicting no change. Barriers for electrons failed the same check (1.6 eV off, no better than no change), and oxynitrides, the interface's own dipole and the other properties are unchecked.", "properties": {"barrier for holes": {"bar": "missed, with an error in a change of 0.63 eV, where 0.5 was allowed and predicting no change gives 1.03", "least_change_taken_as_resolved": "0.65 eV"}}, "failed": {"barrier for electrons": "an error in a change of 1.63 eV, against a bar of 0.50 and 1.60 for predicting no change"}}, "known_limit": "Against 12 measured cases on GaN and SiC, ten of this method's conduction edges were within about 0.8 eV, as often high as low. MgO's was about 3 eV too low, and that of an oxide of Al and Ti 1.5 eV too high. So a change in the barrier for electrons between insulators was no better than predicting none.", "caveats": ["By our own rule, a cell is partly crystallised if its cations' strongest Bragg peak is over half a perfect crystal's. Glassy ones have 0.15 to 0.4 of it, and some lie between.", "The hybrid's gaps of these glasses can miss those of real films by about 2 eV either way. Silica's is 9.9 eV against a measured 8.9 (Afanas'ev and Stesmans, 2000), and MgO's barriers on GaN are 2.3 eV for holes and 0.1 for electrons, against a measured 1.2 and 2.8 (Supardan and colleagues, 2019)."], "quench_ps": 15.0, "partly_crystallised": false, "density_g_cm3": 3.595, "optical_permittivity_zz": 2.616, "gap_ev": {"r2scan": 3.281, "hse06": 4.472, "dielectric_dependent_pbe0": 6.617, "dielectric_dependent_pbe0_with_vibrations": 6.191}, "cations": {"Al": {"anions_around": 4.125, "median_bond_angstrom": 1.756}, "Ge": {"anions_around": 4.094, "median_bond_angstrom": 1.754}}, "largest_force_left_ev_angstrom": 0.05, "structure_from_learned_potential": {"lattice_angstrom": [[12.076, 0.0, 0.0], [0.0, 12.076, 0.0], [0.0, 0.0, 12.076]], "sites_fractional": [["O", 0.9674, 0.7281, 0.764], ["Al", 0.4338, 0.9686, 0.8125], ["O", 0.3452, 0.2139, 0.0495], ["O", 0.5709, 0.0465, 0.4079], ["Ge", 0.9092, 0.2066, 0.4945], ["O", 0.3176, 0.5275, 0.1206], ["Ge", 0.5208, 0.6035, 0.3301], ["O", 0.0986, 0.0368, 0.0303], ["Ge", 0.299, 0.7731, 0.6755], ["O", 0.7161, 0.3827, 0.6893], ["O", 0.4007, 0.6882, 0.6221], ["Ge", 0.7471, 0.3788, 0.8371], ["O", 0.0984, 0.4246, 0.0262], ["Ge", 0.6766, 0.1276, 0.3548], ["O", 0.0767, 0.8306, 0.1069], ["O", 0.6591, 0.878, 0.189], ["Ge", 0.9416, 0.624, 0.5299], ["Ge", 0.5728, 0.3655, 0.5941], ["O", 0.8561, 0.9027, 0.0943], ["Ge", 0.3351, 0.2076, 0.1921], ["O", 0.3129, 0.228, 0.7988], ["O", 0.5644, 0.9113, 0.8168], ["O", 0.593, 0.681, 0.8385], ["O", 0.6895, 0.6898, 0.0523], ["O", 0.4013, 0.1017, 0.2582], ["Ge", 0.0699, 0.6306, 0.7354], ["O", 0.4123, 0.5738, 0.4204], ["O", 0.9154, 0.6078, 0.3925], ["Ge", 0.8754, 0.8099, 0.6792], ["O", 0.9228, 0.1655, 0.6319], ["O", 0.6222, 0.2536, 0.3032], ["Ge", 0.1147, 0.2742, 0.328], ["O", 0.2571, 0.739, 0.2281], ["O", 0.4615, 0.345, 0.4666], ["O", 0.8876, 0.4686, 0.1098], ["O", 0.0877, 0.2639, 0.8509], ["O", 0.8407, 0.5515, 0.6077], ["Ge", 0.6364, 0.6013, 0.9498], ["Ge", 0.2172, 0.9675, 0.9916], ["O", 0.2591, 0.4481, 0.9006], ["O", 0.5359, 0.2468, 0.6662], ["Ge", 0.2131, 0.5198, 0.023], ["Ge", 0.1132, 0.7375, 0.2073], ["O", 0.3966, 0.3304, 0.2465], ["Al", 0.9547, 0.2295, 0.9041], ["Al", 0.5582, 0.8096, 0.2583], ["Ge", 0.1282, 0.3957, 0.8646], ["O", 0.7332, 0.7855, 0.6884], ["O", 0.8222, 0.8636, 0.3491], ["O", 0.6733, 0.3938, 0.4908], ["O", 0.5219, 0.496, 0.6322], ["Al", 0.3714, 0.1684, 0.9174], ["O", 0.6476, 0.2814, 0.8747], ["O", 0.9128, 0.6802, 0.9956], ["Ge", 0.6593, 0.8085, 0.8117], ["Al", 0.8947, 0.7405, 0.335], ["O", 0.5251, 0.5357, 0.0162], ["O", 0.195, 0.9539, 0.2837], ["O", 0.8553, 0.6976, 0.2006], ["O", 0.9535, 0.2454, 0.0492], ["Al", 0.004, 0.9554, 0.1081], ["Ge", 0.9308, 0.6058, 0.1193], ["O", 0.2149, 0.8361, 0.583], ["Ge", 0.8548, 0.0788, 0.7278], ["Ge", 0.2607, 0.7432, 0.9047], ["O", 0.8813, 0.3413, 0.8474], ["O", 0.0288, 0.192, 0.4119], ["O", 0.7085, 0.0983, 0.7228], ["O", 0.1741, 0.8565, 0.9098], ["O", 0.9028, 0.9487, 0.6897], ["O", 0.571, 0.4763, 0.2872], ["O", 0.9016, 0.1058, 0.8591], ["O", 0.7788, 0.158, 0.4552], ["Ge", 0.5168, 0.3457, 0.3229], ["Ge", 0.7888, 0.9373, 0.2303], ["O", 0.2068, 0.3588, 0.4041], ["O", 0.3, 0.4645, 0.5857], ["O", 0.077, 0.9756, 0.4743], ["O", 0.0391, 0.7876, 0.3262], ["O", 0.9679, 0.9966, 0.2416], ["Ge", 0.4245, 0.6176, 0.0786], ["O", 0.9108, 0.7656, 0.5451], ["Ge", 0.9875, 0.3639, 0.1156], ["Al", 0.4325, 0.0208, 0.3726], ["O", 0.3549, 0.8291, 0.797], ["Ge", 0.3, 0.8807, 0.2251], ["O", 0.1705, 0.648, 0.9752], ["Ge", 0.7948, 0.4223, 0.5685], ["O", 0.9043, 0.3533, 0.509], ["O", 0.1868, 0.0591, 0.658], ["O", 0.2106, 0.6828, 0.7633], ["O", 0.0543, 0.5024, 0.7998], ["Ge", 0.4093, 0.5581, 0.5652], ["O", 0.0278, 0.3625, 0.253], ["O", 0.5982, 0.7169, 0.3652], ["Ge", 0.2043, 0.9785, 0.5379], ["O", 0.4809, 0.6796, 0.2005], ["O", 0.3181, 0.9235, 0.089], ["O", 0.0709, 0.601, 0.5929], ["O", 0.3276, 0.0045, 0.4683], ["Ge", 0.8061, 0.7768, 0.0258], ["O", 0.433, 0.886, 0.2933], ["O", 0.3209, 0.0284, 0.9047], ["Al", 0.061, 0.9399, 0.3379], ["O", 0.7506, 0.0766, 0.2418], ["O", 0.4072, 0.0354, 0.6873], ["Ge", 0.3089, 0.3451, 0.5033], ["O", 0.2999, 0.22, 0.5646], ["O", 0.5031, 0.1154, 0.8672], ["O", 0.3836, 0.7168, 0.9815], ["Ge", 0.3062, 0.1384, 0.686], ["O", 0.7306, 0.5038, 0.9037], ["O", 0.0701, 0.6025, 0.1718], ["Ge", 0.6028, 0.1777, 0.7815], ["O", 0.1927, 0.206, 0.2278], ["O", 0.7723, 0.8392, 0.8993]]}, "structure_after_r2scan": {"lattice_angstrom": [[11.578, 0.039, 0.013], [0.039, 12.272, 0.067], [0.013, 0.067, 12.212]], "sites_fractional": [["O", 0.9677, 0.7203, 0.7663], ["Al", 0.4333, 0.9727, 0.8076], ["O", 0.3509, 0.2091, 0.0456], ["O", 0.5695, 0.051, 0.4159], ["Ge", 0.9191, 0.2038, 0.5006], ["O", 0.3116, 0.5365, 0.1272], ["Ge", 0.526, 0.6011, 0.3308], ["O", 0.0938, 0.0336, 0.0292], ["Ge", 0.3002, 0.7755, 0.675], ["O", 0.7221, 0.3837, 0.6898], ["O", 0.3995, 0.6901, 0.6134], ["Ge", 0.7468, 0.3821, 0.8372], ["O", 0.087, 0.429, 0.029], ["Ge", 0.6801, 0.1272, 0.3603], ["O", 0.0778, 0.8274, 0.1064], ["O", 0.6579, 0.8767, 0.1905], ["Ge", 0.9493, 0.6278, 0.5345], ["Ge", 0.5762, 0.3683, 0.5931], ["O", 0.8512, 0.8995, 0.0866], ["Ge", 0.3404, 0.2071, 0.1866], ["O", 0.31, 0.2263, 0.7942], ["O", 0.5683, 0.9149, 0.815], ["O", 0.5888, 0.6816, 0.8286], ["O", 0.6806, 0.6984, 0.0407], ["O", 0.4015, 0.1002, 0.2567], ["Ge", 0.0742, 0.6235, 0.7383], ["O", 0.4116, 0.5735, 0.4195], ["O", 0.9136, 0.6077, 0.4012], ["Ge", 0.8816, 0.8103, 0.681], ["O", 0.9369, 0.1599, 0.635], ["O", 0.6329, 0.2554, 0.3101], ["Ge", 0.1154, 0.2775, 0.3242], ["O", 0.2618, 0.7419, 0.2267], ["O", 0.4631, 0.3474, 0.4646], ["O", 0.8727, 0.47, 0.1144], ["O", 0.0948, 0.2614, 0.8684], ["O", 0.8505, 0.5498, 0.613], ["Ge", 0.6322, 0.605, 0.9421], ["Ge", 0.2176, 0.9652, 0.9906], ["O", 0.2629, 0.4476, 0.915], ["O", 0.5368, 0.2492, 0.6608], ["Ge", 0.2051, 0.5243, 0.0288], ["Ge", 0.1128, 0.7339, 0.206], ["O", 0.4041, 0.3277, 0.2388], ["Al", 0.9544, 0.2261, 0.914], ["Al", 0.5595, 0.8061, 0.2636], ["Ge", 0.1299, 0.3935, 0.8747], ["O", 0.7323, 0.7891, 0.6785], ["O", 0.8199, 0.8598, 0.3517], ["O", 0.6819, 0.3971, 0.492], ["O", 0.5221, 0.4961, 0.631], ["Al", 0.3698, 0.1672, 0.913], ["O", 0.6422, 0.2855, 0.8697], ["O", 0.9115, 0.6781, 0.0001], ["Ge", 0.6577, 0.8071, 0.8018], ["Al", 0.8868, 0.7342, 0.3372], ["O", 0.5208, 0.5401, 0.014], ["O", 0.1871, 0.9536, 0.2805], ["O", 0.8457, 0.6902, 0.2074], ["O", 0.943, 0.2456, 0.0569], ["Al", 0.0005, 0.949, 0.1041], ["Ge", 0.9211, 0.6036, 0.123], ["O", 0.2092, 0.8408, 0.5878], ["Ge", 0.8652, 0.0764, 0.7311], ["Ge", 0.26, 0.7438, 0.9032], ["O", 0.8843, 0.34, 0.8559], ["O", 0.0371, 0.1895, 0.4103], ["O", 0.7143, 0.1021, 0.7205], ["O", 0.1715, 0.857, 0.9101], ["O", 0.9132, 0.9456, 0.6991], ["O", 0.5769, 0.476, 0.2873], ["O", 0.9063, 0.1051, 0.8626], ["O", 0.7863, 0.1533, 0.4598], ["Ge", 0.5219, 0.3468, 0.3228], ["Ge", 0.7909, 0.936, 0.2321], ["O", 0.2089, 0.3638, 0.3962], ["O", 0.2941, 0.4656, 0.5827], ["O", 0.0632, 0.9711, 0.4723], ["O", 0.0372, 0.7814, 0.3242], ["O", 0.9563, 0.9851, 0.2368], ["Ge", 0.4229, 0.6236, 0.0827], ["O", 0.9217, 0.7677, 0.5492], ["Ge", 0.9752, 0.3644, 0.1188], ["Al", 0.4298, 0.0218, 0.3728], ["O", 0.3577, 0.8309, 0.7939], ["Ge", 0.2986, 0.8835, 0.2239], ["O", 0.1655, 0.6472, 0.9682], ["Ge", 0.8065, 0.4229, 0.5714], ["O", 0.9188, 0.348, 0.518], ["O", 0.1747, 0.0634, 0.6535], ["O", 0.2164, 0.6823, 0.7651], ["O", 0.0587, 0.4946, 0.7969], ["Ge", 0.4064, 0.5596, 0.5629], ["O", 0.018, 0.3632, 0.2548], ["O", 0.6056, 0.7126, 0.367], ["Ge", 0.1941, 0.9797, 0.5386], ["O", 0.4854, 0.6789, 0.2032], ["O", 0.3218, 0.9272, 0.0898], ["O", 0.0843, 0.6023, 0.5961], ["O", 0.3193, 0.0076, 0.4662], ["Ge", 0.8042, 0.7801, 0.015], ["O", 0.433, 0.8872, 0.2976], ["O", 0.3197, 0.0283, 0.9022], ["Al", 0.0509, 0.9315, 0.3388], ["O", 0.7465, 0.0725, 0.2458], ["O", 0.4032, 0.0373, 0.6831], ["Ge", 0.3062, 0.3485, 0.5022], ["O", 0.2907, 0.225, 0.563], ["O", 0.505, 0.1152, 0.8602], ["O", 0.3838, 0.7245, 0.987], ["Ge", 0.2995, 0.1409, 0.6813], ["O", 0.7299, 0.5072, 0.8985], ["O", 0.0702, 0.6012, 0.1685], ["Ge", 0.6051, 0.1821, 0.7766], ["O", 0.1918, 0.2139, 0.2201], ["O", 0.7802, 0.8333, 0.8843]]}, "run_times": ["r²SCAN and HSE06 on the channel's crystal in our DFT code (8 atoms): 8 s on 16 vCPUs (Intel Xeon).", "melt, quench and vibrations of the glass with PET-MAD, 6 runs (116 atoms): 2,200 to 2,791 s each on 4 vCPUs (AMD EPYC).", "r²SCAN relaxation of the glass in our DFT code, 6 runs (116 atoms): 243 to 450 s each on 16 vCPUs (Intel Xeon).", "levels of the glass in our DFT code, once with HSE06 and twice with dielectric-dependent PBE0, 6 runs (116 atoms): 543 to 1,738 s each on 16 vCPUs (Intel Xeon).", "melt and quench of the insulator on the channel with PET-MAD, 10 runs (296 atoms): 843 to 3,537 s each on 16 vCPUs (AMD EPYC, Intel Xeon).", "r²SCAN relaxation of the stack in our DFT code, 10 runs (392 atoms): 202 to 500 s each on 16 vCPUs (Intel Xeon)."]}